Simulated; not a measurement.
{"conductor": "CoSi2 (fluorite)", "boundary": "Σ11 (113)[1-10] symmetric tilt boundary", "disorientation_deg": 50.5, "guest": "Ag in place of Co", "series": ["The resistance that guests add to the Σ11 (113)[1-10] symmetric tilt boundary of CoSi2 (fluorite)", "The resistance that Ag adds to conductors' grain boundaries"], "method": "Landauer transmission at zero bias between two semi-infinite perfect crystals, from plane-wave PAW DFT in our DFT code, in r²SCAN, PBEsol and LAK (the meta-GGA of Lebeda, Aschebrock and Kümmel), all on one structure. The junction's potential comes from a slab of 181 atoms, with about 15 Å or more of each crystal, k-points that span 38 Å or more, a Gaussian smearing of 0.1 eV and no search for lower electronic states. Each crystal's potential comes from a bulk run of its own. The plane waves fade out smoothly around 510 eV in r²SCAN, 390 eV in PBEsol and 570 eV in LAK. The conductance per area, G, is averaged over the electrons' energies at 300 K, with the atoms at rest, and is summed over 402 inequivalent k-points in r²SCAN, which the program refined. With G₁ and G₂ the perfect crystals' ballistic conductances, the specific resistance is 1/G − (1/G₁ + 1/G₂)/2, a formula that takes the arriving electrons' directions to be randomised. 1 fΩ m² is 10⁻¹⁵ Ω m². Those sizes and methods are of the cell with 2.13 guests per nm². The clean boundary has the same cutoffs, in its own repeat.", "structure_found_by": "The clean boundary is flat, ordered and at 0 K. 2,272 trials on interatomic potentials, ranked by the learned potential PET-MAD, proposed its forms, at the crystal's own composition. r²SCAN relaxed the best in a periodic bicrystal, whose boundaries are about 12 Å apart, and this is the lowest that ended soundly, or the simplest that ties with it. It was then set between two perfect crystals at r²SCAN's lattice, which were held at the offset of that bicrystal's grains, and r²SCAN relaxed the 18 Å between them again, in a slab with about 7 Å or more of each. At 1.07 guests per nm², a learned potential proposed the guest's sites, r²SCAN relaxed 14 of them, and the lowest sound one was taken. Each denser cell starts from that site in a smaller repeat, with no new search, so it needn't be the lowest form at its coverage, and whether it would form wasn't calculated. Every cell was relaxed as a bicrystal with guests at one of its two boundaries, whose grains could part and slide, and then between perfect crystals as the clean one was. The guests are an ordered array, and not a random one. The dilute guest had no moment over 0.1 μB, so no cell has spin.", "tests": "On 15 ordered grain boundaries in 11 conductors, 25 Å of each crystal in the slab changed the resistance by at most 0.5%. Relaxing a region about 10 Å thicker around each of those boundaries changed its resistance by at most 2%. As a second code, SIESTA with TBtrans repeated 200 of our smaller ordered boundaries in PBEsol, on the same structures and by the same formula. Of those, 95 had a guest, and 183 were drawn at random. It gave no result on 2 more. Our DFT code's whole resistance differed from SIESTA's by a median 1.3%, and by at most 20%. In seven null tests, in which the guest was the host's own atom in a shaken supercell, the resistance came within 1.5% of the clean boundary's, and our margin for a real change is twice that. Without the refined run, what the guests add in the main method moved by a median 0.2% of the clean boundary's resistance, and by at most 3%, in 51 cells of 19 cases. A null test at copper's coherent twin was then 3.6% off, so without that run the margin is 7% at a boundary that reflects under a tenth.", "lab_check": "We found no usable measurement of what a known amount of an impurity adds to a boundary's resistance. On elemental metals' clean boundaries this method missed its lab check, as in earlier studies, since real polycrystals resisted up to several times as much.", "the_dilute_site": {"about": "In r²SCAN, PBEsol and RPBE, on r²SCAN's structures, scaled to each method's lattice, at a fixed length and at 0 K. A negative energy favours the boundary over the guest's lowest such site in the bulk. In 20 tests, twice the area moved such an energy by about 0.04 eV on average (3 to 6% of the mean size), and by 0.2 eV at most. The lab check above isn't of these energies.", "sort": "in place of Co", "distance_from_the_boundary's_plane_A": 0.02, "segregation_energy_eV": {"r²SCAN": -0.8, "PBEsol": -0.76, "RPBE": -0.79}}, "by_coverage": [{"guests_per_nm2": 1.07, "guests'_spacing_along_their_rows_and_between_those_A": [8.4, 11.1], "doubts": ["Some of these results are doubtful; see the notes after them."], "results": {"r²SCAN": {"specific_resistance_fOhm_m2": 2.29, "conductance_per_fOhm_m2": 0.2828, "perfect_crystal's_ballistic_conductance_per_fOhm_m2": 0.802, "percent_of_channels_reflected": 64.7, "program's_estimate_of_the_k_sum's_error_in_the_conductance_percent": 0.5}, "PBEsol": {"specific_resistance_fOhm_m2": 2.16, "conductance_per_fOhm_m2": 0.2946, "perfect_crystal's_ballistic_conductance_per_fOhm_m2": 0.811, "percent_of_channels_reflected": 63.7, "program's_estimate_of_the_k_sum's_error_in_the_conductance_percent": 0.5}, "LAK": {"specific_resistance_fOhm_m2": 2.4, "conductance_per_fOhm_m2": 0.2733, "perfect_crystal's_ballistic_conductance_per_fOhm_m2": 0.794, "percent_of_channels_reflected": 65.6, "program's_estimate_of_the_k_sum's_error_in_the_conductance_percent": 0.6}}, "clean_boundary's_specific_resistance_fOhm_m2": {"r²SCAN": 1.99, "PBEsol": 1.87, "LAK": 2.06}, "added_resistance_fOhm_m2": {"r²SCAN": 0.3, "PBEsol": 0.29, "LAK": 0.34}, "added_as_percent_of_the_clean": {"r²SCAN": 15, "PBEsol": 15, "LAK": 16}, "agreement": "All 3 methods with a value have it raise the resistance, by 15% to 16%.", "in_r²SCAN": {"guest's_neighbours_within_1.25_times_its_shortest_bonds_A": {"Si": [2.48, 2.6, 2.62, 2.68, 2.69, 2.69, 2.71, 2.82, 2.84], "Co": [2.71]}, "widening_over_the_clean_boundary_A": 0.1, "grains'_slide_from_the_start_A": 0.01, "largest_change_in_a_distance_under_3.5_A_from_the_start_A": 0.03, "guest's_Bader_charge_e": "left out, as the program doubted its basins"}, "notes_on_the_results": {"doubts": ["In r²SCAN and PBEsol and LAK this cell or the clean one lacks the second, refined self-consistent run, so their difference is less sure."]}}, {"guests_per_nm2": 2.13, "guests'_spacing_along_their_rows_and_between_those_A": [6.5, 7.2], "doubts": ["Some of these results are doubtful; see the notes after them."], "results": {"r²SCAN": {"specific_resistance_fOhm_m2": 2.47, "conductance_per_fOhm_m2": 0.2694, "perfect_crystal's_ballistic_conductance_per_fOhm_m2": 0.802, "percent_of_channels_reflected": 66.4, "program's_estimate_of_the_k_sum's_error_in_the_conductance_percent": 0.6}, "PBEsol": {"specific_resistance_fOhm_m2": 2.34, "conductance_per_fOhm_m2": 0.2794, "perfect_crystal's_ballistic_conductance_per_fOhm_m2": 0.81, "percent_of_channels_reflected": 65.5, "program's_estimate_of_the_k_sum's_error_in_the_conductance_percent": 0.6}, "LAK": {"specific_resistance_fOhm_m2": 2.56, "conductance_per_fOhm_m2": 0.262, "perfect_crystal's_ballistic_conductance_per_fOhm_m2": 0.796, "percent_of_channels_reflected": 67.1, "program's_estimate_of_the_k_sum's_error_in_the_conductance_percent": 0.6}}, "clean_boundary's_specific_resistance_fOhm_m2": {"r²SCAN": 1.99, "PBEsol": 1.87, "LAK": 2.06}, "added_resistance_fOhm_m2": {"r²SCAN": 0.48, "PBEsol": 0.47, "LAK": 0.5}, "added_as_percent_of_the_clean": {"r²SCAN": 24, "PBEsol": 25, "LAK": 24}, "agreement": "All 3 methods with a value have it raise the resistance, by 24% to 25%.", "in_r²SCAN": {"guest's_neighbours_within_1.25_times_its_shortest_bonds_A": {"Si": [2.46, 2.58, 2.61, 2.65, 2.69, 2.71, 2.74, 2.85, 2.87], "Co": [2.74]}, "widening_over_the_clean_boundary_A": 0.21, "grains'_slide_from_the_start_A": 0.04, "largest_change_in_a_distance_under_3.5_A_from_the_start_A": 0.2, "guest's_Bader_charge_e": "left out, as the program doubted its basins"}, "notes_on_the_results": {"doubts": ["In r²SCAN and PBEsol and LAK this cell or the clean one lacks the second, refined self-consistent run, so their difference is less sure."]}}], "the_boundary": {"about": "In r²SCAN, for the clean boundary in the periodic bicrystal. A bond joins unlike atoms within 2.88 Å. An atom is disturbed if its neighbours lie, as a root mean square, over a tenth of the shortest bond from their places in either grain.", "lattice_constants_A": [5.316, 5.316, 5.316], "energy_J_m2": 1.024, "excess_volume_A3_per_A2": 0.06, "repeat's_area_A2": 46.9, "the_boundary's_plane_is": "no mirror or glide plane", "disturbed_atoms_per_nm2": 44.8, "net_bonds_missing_per_nm2": -2.1, "shortest_distances_A": {"bicrystal": {"Co–Co": 2.54, "Co–Si": 2.19, "Si–Si": 2.24}, "bulk": {"Co–Co": 3.76, "Co–Si": 2.3, "Si–Si": 2.66}}}, "structure_at_2.13_guests_per_nm2": {"guest's_place_among_the_atoms_between_counted_from_0": 34, "repeat_in_the_plane_A": [[7.5173, 0.0, 0.0], [1.8793, 6.233, 0.0]], "lower_crystal": {"fills_the_heights_below_A": 2.794, "vectors_A": [[-3.7587, 0.0, 0.0], [1.8793, -6.233, 0.0], [1.8793, -2.8332, 1.6027]], "atoms_A": [["Co", 1.88, 0.634, 0.39], ["Si", 1.88, 1.767, 2.393], ["Si", 1.88, 4.033, 6.4]]}, "atoms_between_A": [["Si", 3.759, 3.465, 3.198], ["Si", 7.518, 3.463, 3.194], ["Co", 7.516, 1.194, 3.593], ["Co", 3.762, 1.196, 3.594], ["Si", 5.638, 5.163, 3.999], ["Si", 1.88, 5.164, 3.998], ["Si", 5.64, 0.633, 4.794], ["Si", 1.88, 0.626, 4.776], ["Co", 3.759, 4.596, 5.214], ["Co", 7.519, 4.595, 5.207], ["Si", 7.51, 2.328, 5.589], ["Si", 3.765, 2.325, 5.596], ["Si", 1.878, 4.037, 6.411], ["Si", 5.642, 4.036, 6.415], ["Co", 1.875, 1.746, 6.78], ["Co", 5.64, 1.753, 6.817], ["Si", 7.523, 5.718, 7.191], ["Si", 3.753, 5.725, 7.198], ["Si", 3.752, 1.186, 7.981], ["Si", 7.522, 1.199, 7.992], ["Co", 5.653, 5.168, 8.473], ["Co", 1.863, 5.172, 8.482], ["Si", 1.872, 2.861, 8.712], ["Si", 5.65, 2.883, 8.766], ["Si", 3.807, 4.543, 9.513], ["Si", 7.476, 4.59, 9.635], ["Co", 3.736, 2.292, 10.047], ["Co", 7.55, 2.356, 10.085], ["Si", 7.396, 0.094, 10.431], ["Si", 5.743, 6.215, 10.481], ["Co", 1.93, 4.073, 10.809], ["Si", 1.879, 1.599, 11.025], ["Si", 5.641, 1.752, 11.05], ["Co", 7.615, 5.721, 12.151], ["Ag", 3.831, 5.458, 12.211], ["Si", 3.595, 3.01, 12.219], ["Si", 7.652, 3.358, 12.224], ["Si", 5.663, 1.608, 13.294], ["Si", 1.867, 1.546, 13.344], ["Si", 5.783, 6.103, 13.82], ["Si", 9.323, 6.184, 13.853], ["Co", 7.535, 2.266, 14.259], ["Co", 3.76, 2.147, 14.292], ["Si", 7.555, 4.489, 14.62], ["Si", 3.801, 4.397, 14.74], ["Si", 5.662, 2.761, 15.555], ["Si", 1.893, 2.778, 15.56], ["Co", 1.913, 5.066, 15.788], ["Co", 5.683, 5.035, 15.804], ["Si", 7.546, 1.094, 16.304], ["Si", 3.785, 1.055, 16.334], ["Si", 7.551, 5.598, 17.085], ["Si", 3.795, 5.609, 17.081], ["Co", 5.667, 1.628, 17.506], ["Co", 1.906, 1.64, 17.509], ["Si", 1.91, 3.929, 17.865], ["Si", 5.674, 3.917, 17.873], ["Si", 7.544, 2.211, 18.707], ["Si", 3.79, 2.21, 18.706], ["Co", 3.791, 4.48, 19.074], ["Co", 7.552, 4.477, 19.083], ["Si", 5.671, 0.509, 19.511], ["Si", 1.909, 0.512, 19.509], ["Si", 5.669, 5.047, 20.29], ["Si", 1.913, 5.047, 20.291], ["Co", 7.549, 1.078, 20.705], ["Co", 3.79, 1.078, 20.703], ["Si", 3.79, 3.349, 21.095], ["Si", 7.55, 3.348, 21.097]], "upper_crystal": {"fills_the_heights_above_A": 21.499, "vectors_A": [[3.7587, 0.0, 0.0], [-1.8793, 6.233, 0.0], [-1.8793, 2.8332, 1.6027]], "atoms_A": [["Co", 7.549, 5.618, 12.684], ["Si", 7.549, 4.485, 14.688], ["Si", 7.549, 2.218, 18.694]]}}, "run_times": ["r²SCAN relaxation between two leads, in our DFT code (121 atoms): 16 s on one H200.", "r²SCAN relaxation of a bicrystal and its third vector, in our DFT code, 2 runs (90 to 180 atoms): 81 to 384 s each on 32 vCPUs (Intel Xeon).", "r²SCAN relaxation of a bicrystal and its third vector, in our DFT code, 2 runs (90 to 180 atoms): 11 to 14 s each on one H200.", "r²SCAN relaxation between two leads, in our DFT code, 2 runs (121 to 242 atoms): 451 to 516 s each on 32 vCPUs (Intel Xeon).", "r²SCAN transmission in our DFT code, 2 runs (181 to 362 atoms): 121 to 385 s each on one H100.", "PBEsol transmission in our DFT code, 2 runs (181 to 362 atoms): 111 to 320 s each on one H100.", "LAK transmission in our DFT code, 2 runs (181 to 362 atoms): 130 to 415 s each on one H100.", "r²SCAN transmission in our DFT code (181 atoms): 1,387 s on 32 vCPUs (AMD EPYC).", "PBEsol transmission in our DFT code (181 atoms): 5,811 s on 32 vCPUs (Intel Xeon).", "LAK transmission in our DFT code (181 atoms): 3,809 s on 32 vCPUs (AMD EPYC)."]}